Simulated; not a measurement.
{"formula": "RhGe", "space_group": "Pnma", "property": "relaxed structure and ground state", "method": {"name": "PBE", "program": "dft", "in_general": "The crystal is relaxed with density functional theory in a plane-wave PAW code, using PBE, a GGA functional, with spin. DFT starts from a learned potential's guess (PET-MAD or PET-OMat) where that lies near the starting structure, and from the starting structure too where the guess goes far. A few collinear magnetic orders are tried wherever a moment survives, and the relaxation keeps the starting symmetry unless such an order lowers it. All this is at 0 K, for perfectly ordered crystals, without zero-point energy, spin–orbit coupling, a Hubbard U or long-range dispersion forces."}, "structure": {"cell": {"a": 5.711, "b": 3.344, "c": 6.482}, "sites": [["Rh", "4c", 0.0048, 0.25, 0.2032], ["Ge", "4c", 0.193, 0.25, 0.5656]], "relaxed_in": "PBE", "starting_structure": "a measured one from the Crystallography Open Database", "before_relaxation": {"space_group": "Pnma", "cell": {"a": 5.7, "b": 3.25, "c": 6.48}, "sites": [["Rh", "4c", 0.007, 0.25, 0.202], ["Ge", "4c", 0.191, 0.25, 0.564]]}}, "values": {"volume_Å3_per_atom": 15.47, "density_g_per_cm3": 9.42, "formation_energy_eV_per_atom": -0.538, "band_gap_eV": 0.0, "magnetic_order": "none"}, "measured": ["Measured at an unlisted temperature: a = 5.700 Å, b = 3.250 Å and c = 6.480 Å (Wyckoff, Crystal Structures, volume 1, 1963; COD 9008941). The relaxed volume is 3.1% larger. In the measured cell, the relaxed fractional coordinates put every atom within 0.02 Å of its measured place."], "notes_on_the_results": {"notes": ["Relaxed RhGe: space group Pnma, 8 atoms in the primitive cell, 15.47 Å³ per atom, 9.42 g/cm³", "Neighbours: Rh has 6 Ge at 2.49 to 2.58 Å and 4 Rh (2 at 2.92 and 2 at 3.12 Å). Ge has 6 Rh at 2.49 to 2.58 Å and 2 Ge at 2.89 Å.", "Formation energy: −0.538 eV per atom, from fcc Rh (space group Fm-3m) and Ge (space group Fd-3m).", "Magnetism: no moments. No lower state came from starting with parallel spins.", "Band gap (PBE): none, so it is a metal. The density of states at the Fermi level, averaged over about 0.1 eV, is 0.50 per eV per atom."]}, "run_times": {"this_calculation": ["PBE single point, 5 runs (8 atoms): from 8 s (270 k-points, light settings) to 18 s (720 k-points) on 4 vCPUs (Intel Xeon), summing to 63 s.", "PBE relaxation (8 atoms, 320 k-points, 7 steps): 29 s on 4 vCPUs (Intel Xeon).", "PBE single point with band energies (8 atoms, 360 k-points, bands at 292 k-points): 14 s on 4 vCPUs (AMD EPYC).", "Together these used 7.1 vCPU-minutes."]}}